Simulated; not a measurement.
{"formula": "Y3ZnTe", "space_group": "C2/m", "property": "magnetic moments under pressure", "method": {"name": "r²SCAN+rVV10, from cells of slightly less and more volume with the shape and atoms relaxed, at 0 K", "program": "dft", "known_error": "In our tests of r²SCAN on three strongly magnetic metals, the net moment's fall with pressure was within 12% of the measured one in two of them, but three times too small in YFe₂, and in 29 crystals whose d ln m/d ln V was 1 or more, another meta-GGA found no magnetic order in half, and typically differed by a factor of two in the rest."}, "notes": ["The values leave out spin–orbit coupling.", "The remaining notes are on the crystal's structure and ground state.", "r²SCAN+rVV10 can give a metal moments that are too large, or that the real one lacks, and can choose the wrong order."], "caution": "The crystal's structure or ground state is in some doubt; see the notes after the results.", "structure": {"cell": {"a": 22.128, "b": 3.968, "c": 6.215, "beta": 98.74}, "sites": [["Y", "4i", -0.0008, 0, 0.2553], ["Y", "4i", 0.1948, 0, 0.0968], ["Y", "4i", 0.3686, 0, 0.4307], ["Zn", "4i", 0.2329, 0, 0.6075], ["Te", "4i", 0.413, 0, 0.9509]], "relaxed_in": "r²SCAN+rVV10", "starting_structure": "a calculated one from the Alexandria database"}, "values": {"log_moment_slope_with_log_volume": 1.06, "hydrostatic_bulk_modulus_GPa": 60.6}, "ground_state": {"method": "r²SCAN+rVV10", "program": "dft", "energy_above_hull_meV_per_atom": 51, "magnetic_order": "antiferromagnetic", "kind_of_order_is_decided_in_this_method": false}, "notes_on_the_results": {"notes": ["With 2% less and more volume (steps of 0.02 in ln V), and the shape and atoms relaxed, in the same magnetic order, the pressure changes by +1.26 and −1.16 GPa, which is a bulk modulus of 60.6 GPa. Each 1% of volume changes a by 0.30%, b by 0.33% and c by 0.37%, and the angles too.", "The integral of the spin density's size, which is 0.25 μB per atom, changes by −2.11% when squeezed and by +2.15% when stretched, so d ln m/d ln V is 1.06.", "The remaining notes are on the crystal's structure and ground state.", "The magnetic order is undecided, since the lowest states are too close to rank with confidence."]}, "run_times": {"this_property": ["r²SCAN+rVV10 relaxation in a fixed cell, 7 runs (20 atoms, 180 k-points, spin-polarised): from 90 s to 4.6 min (both of those: 4 steps) on 16 vCPUs, summing to 20 min."]}}